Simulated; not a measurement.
{"formula": "ScI3", "space_group": "R-3", "property": "point defect", "of": {"defect": "interstitial Sc"}, "method": {"name": "DD-RSH-CAM supercell at one k-point, with the atoms held where r²SCAN+rVV10 left them after a search in PBEsol, and corrected for its size", "program": "VASP 6.6.1, with our DFT code for the band gap and the permittivities, and pydefect 0.10.1 for the correction"}, "notes": ["Charges from +3 to −3 were calculated, in a supercell of 48 atoms whose images lie 12.9 Å apart. There, at one mean-value k-point, away from Γ, VASP relaxed 23 defect structures with PBEsol, and then, with r²SCAN+rVV10, the best at each charge that the defect held. A relaxation stops, often at its first step in the second functional, once it is predicted to gain under 4 meV more in the first or 8 meV in the second, and that gain is counted. One that runs out of steps may have up to 50 meV left. The size correction (after Kumagai and Oba) uses a static permittivity of 5.0 to 10.1 by axis.", "Where Sc has a partly filled d or f shell, its levels are less sure, since its structures and spins come from semilocal functionals, and a hybrid too can misplace such a shell.", "Each charge's spin was chosen at a k-point that splits degenerate levels, and in PBEsol unless another came close there, so a higher one may be the true one. Only the nearest neighbours are listed, so longer bonds may be left out.", "The remaining notes are on the crystal's structure and ground state.", "The gap of a halide in r²SCAN+rVV10 is typically 25 to 35% too narrow, by our tests.", "With spin–orbit coupling a gap in r²SCAN+rVV10 is usually too narrow, so it needn't be nearer the real one than the gap without."], "caution": "Some of these results are doubtful; see the notes after them.", "values": {"host_band_gap_eV": 3.98, "stable_charges": [3, 2, 1, 0], "further_charges_may_be_stable": true, "transition_levels": [{"charges": "+3/+2", "above_valence_band_eV": 1.73, "below_conduction_band_eV": 2.25}, {"charges": "+2/+1", "above_valence_band_eV": 2.94, "below_conduction_band_eV": 1.04}, {"charges": "+1/0", "above_valence_band_eV": 3.27, "below_conduction_band_eV": 0.71}]}, "structure": {"cell": {"a": 7.173, "c": 20.402}, "sites": [["Sc", "6c", 0, 0, 0.1664], ["I", "18f", 0.0007, 0.3459, 0.4182]], "relaxed_in": "r²SCAN+rVV10", "starting_structure": "a calculated one from the Materials Cloud three-dimensional crystals database, as copied in the data set Massive Atomic Diversity"}, "ground_state": {"method": "r²SCAN+rVV10", "program": "our DFT code", "energy_above_hull_meV_per_atom": 0, "magnetic_order": "none"}, "notes_on_the_results": {"notes": ["VASP then ran DD-RSH-CAM on seven of the defect's structures and on the perfect cell, with the atoms held. Those are the states that were stable in r²SCAN or might become so, with any other spin that lay lowest in PBEsol but that neither of the two could hold, and the hybrid hasn't tested any other charge. The valence-band top is the perfect cell's highest level, moved by r²SCAN's step from its k-point to the true top, and the gap of 4.0 eV is DD-RSH-CAM's by our DFT code. These values leave out spin–orbit coupling, which narrows the ground state's gap by 0.35 eV. DD-RSH-CAM's share of exact exchange falls from 100% at short range to 20% at long range, which is the inverse of the crystal's electronic permittivity, and is half way between at 0.4 Å.", "The study in r²SCAN has these doubts. At a charge of −1, but for the move of the conduction-band bottom to HSE06's, electrons are bound hardly more deeply than in the perfect crystal, if at all, and may lie on the host. So that charge isn't counted. Whether a charge more negative than 0 is stable isn't known, since that turns on an energy that this method can't give. The hybrid ran only on its structures, so a level beside a charge of −1 isn't settled here either.", "A charge of −2 isn't counted, since its last carriers may belong to the host, and stay near the defect only in so small a cell. But it may be a real state of the defect.", "As the Fermi level rises through the gap, the defect's charge seems to go from +3 to +2, then +1, then 0, then −2. (+3/+2) lies 1.73 eV above the valence-band top and 2.25 eV below the conduction-band bottom. (+2/+1) lies 2.94 eV above the valence-band top and 1.04 eV below the conduction-band bottom. (+1/0) lies 3.27 eV above the valence-band top and 0.71 eV below the conduction-band bottom. (0/−2) isn't settled, and came out 3.30 eV above the valence-band top and 0.68 eV below the conduction-band bottom. It takes more than one electron at once (negative U), and there the charge −1 lies 1.13 eV higher.", "Counting from the valence-band top, the study from r²SCAN+rVV10's energies, in HSE06's gap of 3.0 eV, has (+3/+2) at 1.40 eV; (+2/+1) at 1.97 eV; (+1/0) at 2.31 eV; (0/−1) at 3.02 eV. That puts (+3/+2) 1.64 eV, (+2/+1) 1.07 eV, (+1/0) 0.73 eV and (0/−1) 0.03 eV below HSE06's conduction-band bottom. Not all of that study's levels are settled.", "At a charge of +3, it has 6 I at 2.93 Å. At a charge of +2, with one unpaired electron and 93% of the atoms' spin on one Sc, it has 6 I at 2.97 Å. At a charge of +1, with two unpaired electrons and 90% of the atoms' spin on two Sc, it has 6 I at 2.98 Å. At a charge of 0, with three unpaired electrons and 90% of the atoms' spin on three Sc, it has 6 I at 2.98 Å. At a charge of −2, with one unpaired electron and 80% of the atoms' spin on five Sc, it has 6 I at 2.94 to 2.97 Å."], "on_the_method": {"known_error": "This sort of defect wasn't checked systematically, but donors' levels deeper than 0.1 eV were 0.4 eV from measured ones on average, and anion vacancies' 0.2 eV."}}, "run_times": {"this_property": ["Our DFT code, r²SCAN DFPT permittivity and Born charges with their ground state (8 atoms, 4×4×4 k-mesh, further k-points of its own for the field's response): 17 s on 16 vCPUs (AMD EPYC).", "Our DFT code, RPA@r²SCAN dielectric matrix at one q-point with its ground state (8 atoms, 4 k-points, 1,264 empty bands, 150 eV screening cutoff): 42 s on 16 vCPUs (Intel Xeon).", "Our DFT code, DD-RSH-CAM single point (8 atoms, 50 k-points): 61 s on 16 vCPUs (Intel Xeon).", "Our DFT code, DD-RSH-CAM's screened stand-in single point with band energies (8 atoms, 50 k-points, bands at 3 k-points): 2.1 min on 16 vCPUs (Intel Xeon).", "Our DFT code, r²SCAN single point, 2 runs (8 atoms): 8 s (50 k-points) and 11 s (162 k-points) on 4 vCPUs (AMD EPYC).", "Our DFT code, r²SCAN single point with band energies, 3 runs (8 atoms, 50 k-points): from 12 s (bands at 19 k-points) to 16 s (bands at 41 k-points) on 4 vCPUs (AMD EPYC), summing to 41 s.", "Our DFT code, HSE06 single point with band energies (8 atoms, 50 k-points, bands at 3 k-points): 2.4 min on 16 vCPUs (Intel Xeon).", "Our DFT code, r²SCAN single point with band energies (8 atoms, 4×4×4 k-mesh, bands at 4 k-points): 8 s on 4 vCPUs (Intel Xeon).", "Our DFT code, r²SCAN DFPT Γ-point phonons, permittivity and Born charges with their ground state (8 atoms, 4×4×4 k-mesh, further k-points of its own for the field's response): 45 s on 16 vCPUs (Intel Xeon).", "pydefect, finite-size charge corrections, 34 runs: 1 to 4 s each on 4 vCPUs, summing to 92 s.", "Its runs, timed or not, include those on the perfect crystal, and the semilocal search for the defect's structures."]}}